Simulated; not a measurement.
{"formula": "BaDy2NiO5", "space_group": "Immm", "property": "electric field gradients and quadrupole couplings", "method": {"name": "r²SCAN+U (U = 2.4 eV on Ni)", "program": "our DFT code", "known_error": "In our tests on 74 crystals, none a known magnet or with a U, 83 quadrupole couplings lay typically 10% from the measured ones, but small ones can be far off, and in four salts with nearly degenerate d orbitals Fe's Mössbauer splittings were mostly 1.6 to 3 times too large."}, "notes": ["The gradients are for atoms at rest. Vzz is the tensor's principal value of largest size. A coupling is the size of eQVzz/h, for the isotope's tabulated quadrupole moment Q (Stone, IAEA, INDC(NDS)-0833, 2021). A site's number counts its element's sites in the structure's order.", "The gradient at Ni is less sure than the known error says. In our repeats of gradients over 0.3 × 10²¹ V/m² that passed our other checks, our DFT code's and VASP's sizes differed by over a quarter at 17 of 48 sites of Ni and 12 of 44 of Ir, against 4% of all others.", "The gradients are those of the magnetic state, whose order, uneven filling of the orbitals or slight distortion can give a site a gradient or an asymmetry that the structure's symmetry forbids. Where it makes a site's atoms differ, the largest is given. An NQR line leaves out the hyperfine field of that order, which would split it.", "Any hyperfine field from the 4f moments of Dy is left out.", "The remaining notes are on the crystal's structure and ground state.", "Dy is calculated as trivalent, with its 4f electrons held in the core, so their moment and levels are left out. Its PAW file is pslibrary's, regenerated with an added f projector that was set by agreement with VASP.", "In our tests on oxides of divalent Mn or Ni, the gap in r²SCAN with a U was mostly too narrow, by up to 1.8 eV.", "r²SCAN+U can choose the wrong magnetic order, or give one to a crystal that really has none."], "structure": {"cell": {"a": 3.765, "b": 5.754, "c": 11.338}, "sites": [["Ba", "2a", 0, 0, 0], ["Dy", "4j", 0.5, 0, 0.2971], ["Ni", "2c", 0.5, 0.5, 0], ["O", "2d", 0.5, 0, 0.5], ["O", "8l", 0, 0.2399, 0.3505]], "relaxed_in": "r²SCAN+U (U = 2.4 eV on Ni)", "starting_structure": "a measured one from the Crystallography Open Database"}, "values": {"sites": {"Ba": {"Vzz_1e21_V_per_m2": -11.0, "asymmetry": 0.76, "isotope": "137Ba", "quadrupole_coupling_size_MHz": 62.9, "highest_NQR_line_MHz": 34.4}, "Dy": {"Vzz_1e21_V_per_m2": null}, "Ni": {"Vzz_1e21_V_per_m2": -13.3, "asymmetry": 0.04, "isotope": "61Ni", "quadrupole_coupling_size_MHz": 52.0, "highest_NQR_line_MHz": 26.0}, "O1": {"Vzz_1e21_V_per_m2": 5.84, "asymmetry": 0.01, "Vzz_axis": "along a (towards a neighbouring Ni)", "isotope": "17O", "quadrupole_coupling_size_MHz": 3.62, "highest_NQR_line_MHz": 1.08}, "O2": {"Vzz_1e21_V_per_m2": -1.52, "asymmetry": 0.69, "Vzz_axis": "at 66° to its shortest bond (to Ni)", "isotope": "17O", "quadrupole_coupling_size_MHz": 0.94, "highest_NQR_line_MHz": 0.262}}}, "ground_state": {"method": "r²SCAN+U", "program": "our DFT code", "energy_above_hull_meV_per_atom": 5, "magnetic_order_without_4f_moments": "antiferromagnetic"}, "notes_on_the_results": {"notes": ["In 10²¹ V/m², Vzz comes out as −13.7 (asymmetry 0.52) at Dy. That isn't given as a value, since the 4f electrons are frozen as a round shell, which leaves out their own gradient.", "By Löwdin's projections, O1's p orbital along the axis of Vzz holds 1.65 electrons, and the two across it 1.74 each on average; O2's p orbital along the axis of Vzz holds 1.69 electrons, and the two across it 1.67 each on average. These counts move charge from anions to cations, so they compare only between sites with like neighbours, and to about 0.03 electron. In our tests an imbalance of under 0.2 electron followed the gradient poorly."]}, "run_times": {"this_property": ["Our DFT code, r²SCAN+U single point with electric field gradients (18 atoms, 200 k-points, spin-polarised): 42 s on 16 vCPUs (AMD EPYC).", "Our DFT code, r²SCAN+U single point (18 atoms, 200 k-points, spin-polarised): 48 s on 16 vCPUs (AMD EPYC).", "Together these used 24 vCPU-minutes."]}}